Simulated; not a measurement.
{"formula": "HfNiIrPt", "space_group": "Pmmm", "property": "magnetic moments under pressure", "method": {"name": "r²SCAN, from cells of slightly less and more volume with the shape and atoms relaxed, at 0 K", "program": "dft", "known_error": "In our tests of r²SCAN on three strongly magnetic metals, the net moment's fall with pressure was within 12% of the measured one in two of them, but three times too small in YFe₂, and in 29 crystals whose d ln m/d ln V was 1 or more, another meta-GGA found no magnetic order in half, and typically differed by a factor of two in the rest."}, "notes": ["The values leave out spin–orbit coupling.", "The remaining notes are on the crystal's structure and ground state.", "r²SCAN can give a metal moments that are too large, or that the real one lacks, and can choose the wrong order."], "structure": {"cell": {"a": 3.811, "b": 3.881, "c": 4.004}, "sites": [["Hf", "1a", 0, 0, 0], ["Ni", "1g", 0, 0.5, 0.5], ["Ir", "1f", 0.5, 0.5, 0], ["Pt", "1d", 0.5, 0, 0.5]], "relaxed_in": "r²SCAN", "starting_structure": "a calculated one from the Alexandria database"}, "values": {"log_moment_slope_with_log_volume": 1.46, "hydrostatic_bulk_modulus_GPa": 243}, "ground_state": {"method": "r²SCAN", "program": "dft", "energy_above_hull_meV_per_atom": 5, "magnetic_order": "ferromagnetic"}, "notes_on_the_results": {"notes": ["With 2% less and more volume (steps of 0.02 in ln V), and the shape and atoms relaxed, in the same magnetic order, the pressure changes by +5.09 and −4.63 GPa, which is a bulk modulus of 243 GPa. Each 1% of volume changes a by 0.29%, b by 0.34% and c by 0.37%.", "The integral of the spin density's size, which is 0.27 μB per atom, changes by −2.97% when squeezed and by +2.87% when stretched, so d ln m/d ln V is 1.46. The net moment changes by −0.011 and +0.010 μB per formula unit."]}, "run_times": {"this_property": ["r²SCAN relaxation in a fixed cell, 6 runs (4 atoms, 3,456 k-points, spin-polarised, 1 step): 15 to 24 s each on 16 vCPUs (AMD EPYC), summing to 2.0 min."]}}